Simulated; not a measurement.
{"formula": "Pd2VTe6", "space_group": "C2/m", "property": "Bader charges", "method": {"name": "r²SCAN+rVV10, with Bader's analysis of the density", "program": "our DFT code", "known_error": "In our tests on over 100 crystals, our DFT code's and VASP's mean charges of an element differed by 0.01 e in the median, and by about 0.3 e at most, in perchlorates, where our DFT code's match a calculation with all the electrons."}, "notes": ["Sites are numbered by element in the order of the structure's list, and are given only where an element's atoms differ by 0.05 e or more.", "A Bader charge is not an oxidation state: in a salt it's usually smaller, and in an alloy it also counts how the atoms share the space.", "Our own script averages the atoms' charges, and gives any maximum of the density on a bond between two like atoms of a non-metal or metalloid to those atoms.", "Electrons between the atoms, as in an electride, count as an atom's unless the density has a maximum there.", "The values leave out spin–orbit coupling.", "The remaining notes are on the crystal's structure and ground state.", "r²SCAN+rVV10 can give a metal moments that are too large, or that the real one lacks, and can choose the wrong order."], "caution": "The crystal's structure or ground state is in some doubt; see the notes after the results.", "values": {"mean_charges_e": {"Pd": -0.16, "V": 1.14, "Te": -0.14}, "charges_of_unlike_sites_e": {"Te1": -0.13, "Te2": 0.13, "Te3": -0.41}, "mean_basin_volumes_Å3": {"Pd": 18.0, "V": 12.1, "Te": 30.2}}, "structure": {"cell": {"a": 20.85, "b": 3.949, "c": 5.573, "beta": 91.12}, "sites": [["Pd", "4i", 0.3336, 0, 1.0068], ["V", "2a", 0, 0, 0], ["Te", "4i", 0.114, 0, 0.2514], ["Te", "4i", 0.2779, 0.5, 0.2504], ["Te", "4i", 0.4459, 0, 0.2742]], "relaxed_in": "r²SCAN+rVV10", "starting_structure": "a calculated one from the Alexandria database"}, "ground_state": {"method": "r²SCAN+rVV10", "program": "our DFT code", "energy_above_hull_meV_per_atom": 63, "magnetic_order": "ferromagnetic", "kind_of_order_is_decided_in_this_method": false}, "notes_on_the_results": {"notes": ["The remaining notes are on the crystal's structure and ground state.", "The crystal's relaxation moved far from the starting structure.", "The magnetic order is undecided, since the lowest states are too close to rank with confidence."]}, "run_times": {"this_property": ["Our DFT code, r²SCAN+rVV10 single point with Bader charges (18 atoms, 240 k-points, spin-polarised): 5.4 min on 16 vCPUs (Intel Xeon)."]}}